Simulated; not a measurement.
{"formula": "Fe6GaAl", "space_group": "P4/mmm", "property": "magnetic ground state among collinear orders", "method": {"name": "r²SCAN", "program": "dft", "known_error": "On metals of V to Ni other than oxides and halides in our tests, it told rightly whether a magnet has a net moment or is an antiferromagnet in 82 of 96, made strong magnets' net moments 14% too large on average, and gave moments to 13 of 22 that have no magnetic order. Its competing phases and elements may have used one too. Put on one zero, their energies agreed within 0.13 meV per atom in nine of ten, but about one magnetic run in fifty ended in another state."}, "notes": ["The moments are spins alone, and a site's is that within a sphere whose radius is about 0.4 of its atom's shortest bond.", "A label such as Fe1 counts that element's sites, in the structure's order.", "Moments that are too large can reverse the polarisation's sign, as they do in iron.", "r²SCAN puts the magnetic metals Cr, Fe and Co too low in energy beside many of their compounds, so one that has been made can seem unstable, most of all where that element is among its competing phases.", "In our tests r²SCAN made most magnetic metals' net moments too large, a few by over half. A weak moment can be several times too large, and even a large one may not be real."], "caution": "Some of these results are doubtful; see the notes after them.", "values": {"magnetic_order": "ferromagnetic", "kind_of_order_is_decided_in_this_method": true, "net_moment_μB_per_formula_unit": 14.48, "magnetisation_T": 1.75, "site_moments_μB": {"Fe1": 2.6, "Fe2": 2.59, "Fe3": 2.59, "Ga": -0.16, "Al": -0.18}, "spin_polarisation_at_fermi_level_percent": -46, "list_of_orders": [{"order": "parallel spins", "energy_meV_per_magnetic_atom": 0}, {"order": "spins opposed in half of the Fe2–Fe3 pairs at 2.57 Å and none of the Fe1–Fe3 pairs at 2.57 Å", "energy_meV_per_magnetic_atom": 94}, {"order": "parallel spins on Fe1 and Fe3 with Fe2 opposed", "energy_meV_per_magnetic_atom": 166}, {"order": "spins opposed in all of the Fe2–Fe3 pairs at 2.57 Å and all of the Fe1–Fe3 pairs at 2.57 Å", "energy_meV_per_magnetic_atom": 346}]}, "structure": {"cell": {"a": 3.658, "c": 7.22}, "sites": [["Fe", "1a", 0, 0, 0], ["Fe", "1b", 0, 0, 0.5], ["Fe", "4i", 0, 0.5, 0.2502], ["Ga", "1c", 0.5, 0.5, 0], ["Al", "1d", 0.5, 0.5, 0.5]], "relaxed_in": "r²SCAN", "starting_structure": "a guess, made by putting other elements into another crystal's structure, and relaxing or resizing it with learned potentials"}, "ground_state": {"method": "r²SCAN", "program": "dft", "energy_above_hull_meV_per_atom": 7}, "notes_on_the_results": {"notes": ["By their coarse meshes of k-points, the list's energies can be several meV off.", "The polarisation is averaged over about 0.1 eV, and is negative since it favours the minority spin.", "This is the lowest state found from 16 collinear starts. The list's distances and energies, per Fe, are from rougher runs with fewer k-points, on the structure relaxed from parallel spins. With the two compared states relaxed and with the full k-points, the best other state of short period (spins opposed in 1/4 of the Fe2–Fe3 pairs at 2.57 Å and 1/4 of Fe1–Fe3 at 2.57 Å) lies 147 meV per Fe higher. An order that turns over less often, as with two layers up and two down, lies closer to parallel spins, at +72 meV per Fe with the full k-points, but isn't counted as the best other state. The list leaves out further states, from +170 up."]}}